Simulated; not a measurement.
{"formula": "AsPO5", "space_group": "P2_12_12_1", "property": "lattice thermal conductivity", "of": {"temperature_K": 600}, "method": {"name": "the phonons' Boltzmann equation with three-phonon, four-phonon and isotope scattering, and wave-like tunnelling between branches, on forces from r²SCAN", "program": "The DFT code, phono3py 4.13 and FourPhonon 1.3, with our own scripts for the force constants", "known_error": "In our test of r²SCAN near 300 K on 44 crystals that are bonded in three dimensions, it lay typically 13% above single crystals' measured values and 50% above polycrystals', and one in ten was off by a factor of 2."}, "notes": ["The conductivity is a mean over directions, for the perfect lattice as it is at 0 K, whether or not that survives to this temperature.", "The force constants were fitted to the forces in 70 randomly displaced supercells, with Born charges found by perturbation theory with r²SCAN.", "The strongest bonds set the cubic forces' share, which says little of a loosely held atom.", "The carriers' medians are weighted by the heat that each mode carries, and that of the free path needn't be the product of the other two. These medians follow whichever modes still carry the heat, so more scattering can raise them.", "The carriers' speed along a direction is only its part that way, and the figures that name no direction are of the mean.", "Branches are counted from the lowest at each wavevector.", "The phonons' mesh has 225 wavevectors, and a listed mode's share of the heat is that of all its equivalent wavevectors together. The modes nearest Γ also stand for the longer waves that the mesh misses, so their shares, and those of the lowest frequencies, depend on the mesh. The four-phonon rates are sampled at random, so the lifetime and share of a mode that is scattered mostly that way can be far off.", "Tunnelling between branches is in the conductivity, and is left out of the shares of the heat and of the medians.", "The grains' walls are taken to scatter every phonon. The values by axis within one grain have the bulk crystal's tunnelling.", "An element's sites are numbered in the order in which the structure lists them.", "Wavevectors q are in the reciprocal axes of the conventional cell.", "The remaining notes are on the crystal's structure and ground state.", "The gap in r²SCAN is typically 20 to 30% too narrow, by our tests."], "structure": {"cell": {"a": 4.549, "b": 8.181, "c": 8.471}, "sites": [["As", "4a", 0.1229, 0.1501, 0.4017], ["P", "4a", 0.1121, 0.534, 0.7828], ["O", "4a", 0.0436, 0.5037, 0.9597], ["O", "4a", 0.0886, 0.82, 0.0394], ["O", "4a", 0.1571, 0.5964, 0.2465], ["O", "4a", 0.1636, 0.0206, 0.8216], ["O", "4a", 0.2136, 0.7117, 0.7521]], "relaxed_in": "r²SCAN", "starting_structure": "a measured one from the Crystallography Open Database"}, "values": {"conductivity_W_per_m_K": 4.4, "conductivity_by_axis_W_per_m_K": {"a": 7.0, "b": 2.6, "c": 3.7}, "isotopically_pure_conductivity_W_per_m_K": 4.4, "conductivity_in_100_nm_grains_W_per_m_K": 3.5, "conductivity_by_axis_within_one_100_nm_grain_W_per_m_K": {"a": 5.7, "b": 2.2, "c": 2.8}, "frequency_below_which_heat_is_carried_in_100_nm_grains_cm-1": {"50%": 103, "90%": 283}, "percent_of_heat_by_the_lowest_three_branches_in_100_nm_grains": 52, "lattice_thermal_diffusivity_mm2_per_s": 1.4, "isochoric_heat_capacity_MJ_per_m3_K": 3.14, "heat_carriers": {"median_free_path_nm": 14, "median_speed_km_per_s": 4.0, "median_lifetime_ps": 4.0, "percent_of_heat_capacity_that_carries_half_the_heat": 0.74}, "heat_carriers_along_the_best_direction": {"median_speed_km_per_s": 3.3, "median_lifetime_ps": 3.8, "percent_of_heat_capacity_that_carries_half_the_heat": 0.6}, "heat_carriers_along_the_worst_direction": {"median_speed_km_per_s": 2.5, "median_lifetime_ps": 3.0, "percent_of_heat_capacity_that_carries_half_the_heat": 0.47}, "frequency_below_which_heat_is_carried_cm-1": {"50%": 90, "90%": 235}, "percent_of_heat_by_frequency_cm-1": {"0 to 50": 17, "50 to 100": 42, "100 to 150": 20, "150 to 200": 8, "200 to 250": 3, "250 to 300": 2, "300 to 350": 2, "over 350": 4}, "percent_of_heat_by_branch": {"1": 21, "2": 25, "3": 13, "4": 12, "5": 3, "6": 3, "7 to 84": 23}, "modes_that_carry_the_most_heat": [{"branch": 3, "at": "q = (0, 0, 1/5)", "equivalent_wavevectors": 2, "frequency_cm-1": 55, "speed_km_per_s": 6.7, "lifetime_ps": 20, "percent_of_heat": 5.1}, {"branch": 4, "at": "q = (1/9, 0, 1/5)", "equivalent_wavevectors": 4, "frequency_cm-1": 93, "speed_km_per_s": 6.9, "lifetime_ps": 8.2, "percent_of_heat": 3.8}, {"branch": 1, "at": "q = (1/9, 0, 0)", "equivalent_wavevectors": 2, "frequency_cm-1": 39, "speed_km_per_s": 4.9, "lifetime_ps": 23, "percent_of_heat": 3.3}, {"branch": 2, "at": "q = (1/9, 0, 0)", "equivalent_wavevectors": 2, "frequency_cm-1": 44, "speed_km_per_s": 5.2, "lifetime_ps": 21, "percent_of_heat": 3.2}, {"branch": 2, "at": "q = (0, 0, 1/5)", "equivalent_wavevectors": 2, "frequency_cm-1": 41, "speed_km_per_s": 5.0, "lifetime_ps": 19, "percent_of_heat": 2.6}, {"branch": 4, "at": "q = (1/9, 0, 0)", "equivalent_wavevectors": 2, "frequency_cm-1": 71, "speed_km_per_s": 6.5, "lifetime_ps": 10, "percent_of_heat": 2.5}, {"branch": 2, "at": "q = (1/9, 0, 1/5)", "equivalent_wavevectors": 4, "frequency_cm-1": 55, "speed_km_per_s": 4.6, "lifetime_ps": 12, "percent_of_heat": 2.4}, {"branch": 2, "at": "q = (0, 1/5, 0)", "equivalent_wavevectors": 2, "frequency_cm-1": 42, "speed_km_per_s": 4.9, "lifetime_ps": 17, "percent_of_heat": 2.4}], "heat_capacity_weighted_anharmonic_linewidth_percent_of_frequency": 2.2, "cubic_forces_at_classical_thermal_displacements_percent_of_harmonic": 17, "four_phonon_percent_of_heat_carrying_phonons_scattering": 16, "tunnelling_percent_of_conductivity": 13}, "ground_state": {"method": "r²SCAN", "program": "dft", "energy_above_hull_meV_per_atom": 0, "magnetic_order": "none"}, "notes_on_the_results": {"notes": ["The conductivity would be 20% higher without four-phonon scattering, and 2% lower in the relaxation-time approximation.", "Our own correction for the longest sound waves, which phono3py's mesh samples poorly, gives 13% of the conductivity.", "Tunnelling isn't calculated again for the mean values without four-phonon scattering, with one isotope of each element and in grains, but is held at 0.58 W/(m K).", "By the fitted force constants, the lowest optical mode at Γ is 52 cm⁻¹, with 60% of its kinetic energy on O (21% on O4 and 18% on O3), 22% on As and 18% on P; and the lowest mode of the waves that double the cell, at q = (0, 1/2, 0), is 76 cm⁻¹, with 71% of its kinetic energy on O (25% on O3 and 19% on O2), 15% on As and 14% on P.", "A separate calculation of its harmonic spectrum, by frozen waves, found no imaginary mode at its own wavevectors.", "The remaining notes are on the crystal's structure and ground state.", "An estimate puts this formula's other structure higher. It rests on a stored DFT result in the DFT code's r²SCAN+rVV10, shifted by a fit to the scale of the DFT code's r²SCAN. Only the shift depends on a structure that a learned potential relaxed."]}, "run_times": {"this_property": ["Drawing of randomly displaced supercells: 4 s on 4 vCPUs (AMD EPYC).", "r²SCAN single point, 70 runs: from 7 s (140 atoms, 1 k-point) to 33 s (140 atoms, 6 k-points) on 16 vCPUs (AMD EPYC), summing to 18 min.", "r²SCAN single point, 4 runs (84 atoms, 3 k-points): 25 to 30 s each on 4 vCPUs (AMD EPYC), summing to 1.8 min.", "r²SCAN DFPT permittivity and Born charges with their ground state (28 atoms, 45 k-points, further k-points of its own for the field's response): 25 s on 16 vCPUs (AMD EPYC).", "phono3py and FourPhonon, phonon Boltzmann transport with three-phonon scattering and randomly sampled four-phonon processes, after a fit of force constants to given forces (28 atoms, 225 three-phonon q-points): 8.1 min on 16 vCPUs (AMD EPYC).", "Together these used 7.2 vCPU-hours."]}}